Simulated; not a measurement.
{"material": "amorphous C₅₆B₃₀N₁₄ at 2.801 g/cm³", "nominal_atomic_percent": {"B": 30.0, "C": 56.0, "N": 14.0}, "how_its_cells_were_made": "Learned potentials (NEPs) cooled 6 melts of about 100 atoms (starting temperature 4600 to 5300 K) at 10 to 680 K/ps, at the stated density. Of several coolings of each, the amorphous one of lowest energy was annealed by the learned potential PET-MAD. The amorphous ones were 5 from NEP89. VASP, in r²SCAN+rVV10 without spin, then relaxed each glass's atoms at 0 K. Springs hindered gas molecules from forming while it was hot. The density is an input. So fast a quench leaves far more dangling bonds than a real film has, and the composition may really crystallise or unmix.", "remarks": ["Some of these results are doubtful; see the notes after them."], "cell": "Number 5 of 5. One cell's values scatter about the glass's.", "atoms_in_the_cell": {"B": 30, "C": 56, "N": 14}, "structure": {"method": "A learned potential's quench, last relaxed in r²SCAN+rVV10 by our DFT code.", "cubic_cell_side_angstrom": 8.91, "positions_angstrom": {"B": [[0.12, 4.02, 4.31], [2.89, 7.69, 6.61], [8.26, 7.88, 2.46], [3.62, 3.22, 8.72], [8.46, 3.82, 7.55], [7.08, 8.77, 4.53], [7.31, 8.47, 7.34], [2.81, 0.84, 8.48], [1.21, 7.92, 4.12], [7.22, 2.07, 8.51], [8.01, 6.69, 4.88], [5.08, 7.21, 4.33], [6.25, 5.04, 3.44], [7.33, 7.98, 0.95], [3.3, 5.18, 7.18], [0.4, 8.45, 6.01], [4.43, 3.18, 2.11], [1.29, 5.91, 5.82], [4.64, 5.65, 0.33], [2.15, 8.48, 1.94], [8.24, 1.75, 5.97], [5.11, 1.96, 8.05], [6.1, 4.25, 0.72], [1.31, 6.32, 2.12], [7.2, 0.63, 1.96], [2.6, 7.23, 0.33], [0.69, 1.49, 7.97], [4.75, 8.05, 8.66], [1.89, 3.41, 5.44], [2.15, 1.33, 3.82]], "C": [[0.91, 7.7, 2.63], [3.92, 6.88, 3.35], [5.06, 1.43, 6.59], [1.88, 0.05, 6.22], [6.17, 4.0, 7.08], [5.28, 4.8, 4.84], [2.11, 1.35, 7.15], [4.05, 4.58, 4.1], [7.43, 7.32, 3.66], [0.4, 4.31, 8.7], [4.76, 0.8, 3.84], [4.51, 0.35, 2.44], [0.6, 0.04, 8.78], [7.38, 3.7, 2.61], [7.22, 6.01, 8.1], [8.4, 8.0, 8.58], [6.37, 6.52, 2.93], [2.07, 5.08, 2.71], [4.63, 2.09, 4.29], [4.39, 7.97, 7.06], [6.59, 0.67, 8.17], [4.94, 0.11, 6.17], [1.3, 1.73, 1.66], [7.29, 4.92, 7.03], [1.77, 6.04, 0.6], [6.63, 7.01, 7.13], [6.52, 5.68, 0.5], [5.58, 3.69, 5.83], [6.03, 3.25, 8.34], [6.71, 6.64, 1.53], [2.3, 2.89, 4.03], [5.35, 8.71, 4.77], [1.35, 3.78, 3.23], [3.83, 4.25, 0.94], [1.21, 3.86, 0.83], [0.42, 1.29, 0.62], [3.7, 7.89, 2.2], [2.37, 4.76, 1.21], [3.31, 5.58, 3.45], [8.57, 6.57, 8.35], [5.17, 2.4, 5.57], [3.82, 3.19, 3.65], [0.63, 5.72, 8.69], [8.2, 1.91, 3.57], [4.04, 7.17, 0.77], [4.51, 1.64, 1.54], [3.91, 1.67, 0.17], [5.56, 6.14, 5.43], [7.05, 6.09, 5.92], [8.29, 2.68, 2.2], [0.84, 3.07, 2.01], [2.38, 2.74, 6.71], [5.16, 6.67, 6.87], [5.93, 8.83, 0.31], [7.94, 1.73, 1.06], [5.68, 0.66, 1.59]], "N": [[7.52, 0.83, 3.44], [8.0, 0.24, 5.88], [3.01, 3.69, 7.48], [0.94, 4.58, 5.47], [2.01, 8.59, 0.2], [6.04, 3.91, 2.24], [1.9, 0.16, 4.68], [7.71, 4.48, 3.59], [2.03, 0.98, 2.41], [8.42, 2.32, 7.32], [4.56, 5.61, 7.7], [8.53, 2.49, 4.75], [2.51, 6.25, 6.51], [0.5, 7.11, 5.26]]}}, "density": {"method": "It's an input.", "g_per_cm3": 2.8}, "pressure": {"method": "The static pressure at that density, in r²SCAN+rVV10 by our DFT code.", "known_error": "It was within 1.5 GPa of VASP's in 19 films. It depends on the quench, and isn't a prediction of a deposited film's stress.", "gpa": 4.0}, "thermal_conductivity": {"method": "Calculated by the harmonic theory of Allen and Feldman, in r²SCAN+rVV10 without spin, by our plane-wave PAW DFT code. That relaxed the cell's atoms again at its volume, to 0.003 eV/Å, and found its force constants by perturbation theory, at 500 eV and the k-point (¼, ¼, ¼). They were interpolated to 4×4×4 wavevectors. The long-ranged forces of the Born charges are left out in this cell, where the filled and empty levels at that k-point, which may be a defect's, lie within 0.5 eV, and the levels there are smeared by 0.05 eV. A mode's diffusivity sums its couplings to the others by the heat flux, and we gave that sum's delta function a Gaussian's standard deviation of 2.6 meV, which is four spacings of the lower half of the modes. The modes have Bose–Einstein statistics, and the structure is frozen at every temperature. Anharmonicity, the long free paths of sound waves, any electrons' heat and a film's interfaces are left out.", "known_error": "It failed its check, and can read far too low. For 17 films of silicon nitride, silicon and carbon at room temperature, it gave a median 0.7 of the measured value, and 0.4 to 1.0 for eight in ten. It told them apart no better than one constant does. Hydrogenated silicon came out at a third of the measured value, and a bulk diamond-like carbon at under a tenth. Three carbon films read 0.8 to 1.5 at room temperature, and 0.4 to 0.9 at 100 K.", "cautions": ["Some of these results are doubtful; see the notes after them."], "at_300_k_w_per_m_k": 2.05, "along_x_y_and_z_at_300_k_w_per_m_k": [1.53, 2.51, 2.1], "by_temperature_w_per_m_k": {"100 K": 0.482, "150 K": 0.91, "200 K": 1.34, "250 K": 1.72, "300 K": 2.05, "400 K": 2.52, "500 K": 2.83, "600 K": 3.03}, "notes_on_the_results": {"cautions": ["In this cell, halving or doubling the Gaussian changes the value at 300 K by 12%.", "In this cell, halving or doubling the Gaussian changes the value at 100 K by 37%."]}}, "notes_on_the_results": {"remarks": ["1 of the 6 melts ended with crystallites or stacked layers, and is left out."]}, "run_times": ["r²SCAN+rVV10 relaxation, perturbation theory and Allen–Feldman sums in our DFT code (100 atoms): 304 s on 16 vCPUs (AMD EPYC)."]}